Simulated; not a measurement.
{"formula": "Y", "space_group": "P6_3/mmc", "property": "plasma frequency and Fermi velocity", "method": {"name": "r²SCAN", "program": "The DFT code and BoltzTraP2 26.3.1", "known_error": "In our tests on 28 metals, its plasma frequencies missed the measured ones by 13% in the median and were mostly too high, most of all in the magnets Fe and FeSn, at 1.7 and 2.6 times the measured."}, "notes": ["BoltzTraP2 interpolated the bands from 148 irreducible k-points. The sums over the Fermi surface are at 300 K, without spin–orbit coupling. The plasma frequency is Drude's, unscreened. All electrons are taken to have one mean free path λ, which isn't calculated. Correlations that make electrons heavier are left out.", "These are the figures of the magnetic order that is given, and can change much with that order.", "The remaining notes are on the crystal's structure and ground state.", "A crystal with this formula and space group has been made, but this one began from another, predicted structure, and needn't have the same arrangement of atoms.", "r²SCAN can give a metal moments that are too large, or that the real one lacks, and can choose the wrong order."], "values": {"plasma_frequency_eV": 2.38, "rms_fermi_velocity_1e5_m_per_s": 2.33, "resistivity_times_mean_free_path_1e-16_ohm_m2": 21.5, "lowest_plasma_frequency_eV": 1.79, "highest_plasma_frequency_eV": 2.63, "resistivity_times_mean_free_path_along_best_axis_1e-16_ohm_m2": 18.3, "resistivity_times_mean_free_path_along_worst_axis_1e-16_ohm_m2": 33.1}, "structure": {"cell": {"a": 3.63, "c": 11.789}, "sites": [["Y", "2a", 0, 0, 0], ["Y", "2c", "1/3", "2/3", 0.25]], "relaxed_in": "r²SCAN", "starting_structure": "a calculated one from the Alexandria database"}, "ground_state": {"method": "r²SCAN", "program": "dft", "energy_above_hull_meV_per_atom": 31, "magnetic_order": "antiferromagnetic"}, "notes_on_the_results": {"notes": ["The plasma frequency is 2.63 eV in the ab plane and 1.79 along c, with a root mean square of 2.38. On their own k-mesh, these sums have 1.35 states per eV and atom at the Fermi level.", "The resistivity times λ is 18.3 × 10⁻¹⁶ Ω m² in the ab plane and 33.1 along c, with a harmonic mean of 21.5.", "The remaining notes are on the crystal's structure and ground state.", "Another structure of this formula, a measured one (COD 9010984) in space group P6_3/mmc too but with its atoms arranged differently, lies 31 meV per atom below the crystal."]}, "run_times": {"this_property": ["r²SCAN single point with band energies, 3 runs (4 atoms, 1,944 k-points, spin-polarised): from 20 s (bands at 63 k-points) to 29 s (bands at 320 k-points) on 16 vCPUs (AMD EPYC), summing to 74 s.", "BoltzTraP2, band interpolation and Boltzmann transport, 2 runs (4 atoms, 10 bands): 4 s (63 irreducible k-points) and 5 s (148 irreducible k-points) on 4 vCPUs (Intel Xeon).", "Together these used 20 vCPU-minutes."]}}